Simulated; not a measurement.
{"formula": "SrAu2Al", "space_group": "Pnma", "property": "Mössbauer parameters", "of": {"nucleus": "197Au"}, "method": {"name": "r²SCAN", "program": "dft", "known_error": "Those of linear gold(I) were 11 to 38% too small, and those of square-planar gold(III) up to 1.9 mm/s off, most of all where the measured one is near zero."}, "notes": ["Spin–orbit coupling is left out, which can move the gradients at and beside Au. In our tests it moved some heavy elements' by next to nothing, and Bi's in Bi₂Se₃ by over half.", "Where the asymmetry is near 1, the signs and Vzz's axis say little.", "The line was fitted to shifts from −1.47 to +2.45 mm/s, so one outside that range may be further off."], "values": {"sites": {"Au": {"isomer_shift_mm_per_s": null, "quadrupole_splitting_mm_per_s": 3.44, "Vzz_1e21_V_per_m2": 28.3, "asymmetry": 0.96, "Vzz_axis": "at 82° to its shortest bond (to Al)"}}}, "structure": {"cell": {"a": 7.8, "b": 7.064, "c": 6.467}, "sites": [["Sr", "4c", 0.0172, 0.25, 0.1536], ["Au", "8d", 0.1754, 0.0528, 0.5767], ["Al", "4c", 0.3628, 0.25, 0.8487]], "relaxed_in": "r²SCAN", "starting_structure": "a calculated one from the Alexandria database"}, "ground_state": {"method": "r²SCAN", "program": "dft", "energy_above_hull_meV_per_atom": 45, "magnetic_order": "none"}, "notes_on_the_results": {"notes": ["The parameters are for atoms at rest. Velocities are for the γ ray of 77.3 keV. The splitting has the sign of eQVzz, for the ground level's tabulated quadrupole moment Q of +547 mb (Stone, IAEA, INDC(NDS)-0833, 2021).", "At Au the isomer shift comes out as +4.78 mm/s.", "By Löwdin's projections in the DFT code, Au's d orbitals hold 9.64 electrons, and dxy + dx²−y² − (dxz + dyz)/2 − dz² is −0.06, with z along the axis of Vzz. These counts move charge from anions to cations, so they compare only between sites with like neighbours, and to about 0.03 electron. A positive imbalance makes Vzz more positive, but uneven p orbitals, which aren't counted, often outweigh it.", "The isomer shift is against a source in Pt, from the density at the nucleus by a straight line that is fitted to the measured shifts of 12 sites. It misses those by nearly a fifth of their range, so the shift isn't given as a value.", "The remaining notes are on the crystal's structure and ground state.", "The crystal lies 45 meV per atom above another structure of this formula, one built by analogy with a form of SrAu₂Cd, in space group Pnma too but with its atoms arranged differently."]}, "run_times": {"this_property": ["r²SCAN single point with electric field gradients (16 atoms, 504 k-points): 1.9 min on 4 vCPUs (Intel Xeon).", "r²SCAN single point with electric field gradients on a coarser k-mesh as a check (16 atoms, 240 k-points): 79 s on 4 vCPUs (Intel Xeon).", "r²SCAN single point (16 atoms, 240 k-points): 14 s on 16 vCPUs (AMD EPYC).", "Together these used 17 vCPU-minutes."]}}